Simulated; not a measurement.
{"material": "amorphous Zr₅₇Hf₃₃Nb₁₀ oxide", "nominal_atomic_percent": {"Hf": 10.82, "Nb": 3.28, "O": 67.21, "Zr": 18.69}, "how_its_cells_were_made": "The learned potential PET-MAD-S 1.6 cooled 6 melts of about 99 atoms (starting temperature 4200 to 4500 K) at 92 to 99 K/ps, with its pressure corrected to DFT's, to 45% of their starting temperature, and then to 300 K in a few ps. VASP, in r²SCAN+rVV10 without spin, then relaxed each glass's atoms and volume at 0 K. Springs kept the hot anions from pairing. So fast a quench leaves more disorder than a real glass has, and the composition may really crystallise or unmix.", "cell": "Number 1 of 6. One cell's values scatter about the glass's.", "atoms_in_the_cell": {"Hf": 11, "Nb": 4, "O": 70, "Zr": 19}, "structure": {"method": "A learned potential's quench, last relaxed in r²SCAN+rVV10 by our DFT code.", "cubic_cell_side_angstrom": 10.942, "positions_angstrom": {"Hf": [[7.83, 4.45, 10.69], [7.09, 7.68, 4.66], [0.35, 4.79, 10.27], [6.52, 10.12, 7.37], [5.48, 1.71, 5.53], [7.28, 2.19, 1.94], [1.06, 7.49, 8.65], [9.54, 5.17, 6.05], [2.57, 1.73, 3.95], [3.93, 4.14, 1.72], [0.71, 2.1, 1.09]], "Nb": [[4.7, 6.27, 9.74], [9.65, 2.15, 6.86], [8.89, 8.03, 0.05], [0.78, 9.77, 0.6]], "O": [[3.79, 7.55, 2.02], [0.29, 0.95, 7.4], [1.25, 5.41, 8.46], [4.38, 1.97, 9.95], [3.34, 5.61, 6.04], [2.7, 2.24, 1.63], [4.85, 8.0, 10.62], [8.27, 3.5, 6.48], [8.61, 0.82, 2.68], [6.31, 1.34, 7.38], [7.65, 2.31, 10.86], [7.91, 4.09, 1.81], [10.21, 7.25, 9.49], [8.23, 5.95, 7.45], [1.35, 6.37, 0.03], [10.77, 3.67, 6.93], [2.26, 5.1, 2.48], [9.59, 4.26, 4.11], [3.64, 1.24, 5.55], [2.7, 10.71, 8.12], [2.01, 7.69, 3.94], [5.36, 2.77, 1.32], [2.71, 2.83, 7.78], [0.63, 5.45, 5.34], [8.98, 6.16, 0.7], [10.77, 8.25, 1.24], [1.84, 3.31, 5.01], [5.76, 8.9, 3.16], [6.69, 5.67, 5.27], [6.43, 1.76, 3.77], [9.08, 6.78, 4.71], [0.62, 2.28, 3.13], [1.71, 8.95, 10.03], [8.41, 9.44, 3.96], [3.79, 5.01, 10.72], [7.47, 8.54, 1.08], [3.27, 9.45, 5.47], [4.89, 8.95, 7.63], [5.14, 5.46, 2.57], [4.06, 3.36, 3.68], [5.35, 3.67, 6.06], [10.94, 6.33, 2.97], [10.78, 9.39, 5.16], [6.21, 10.65, 5.39], [3.24, 7.38, 8.74], [3.25, 10.84, 10.81], [3.78, 0.14, 2.97], [9.76, 9.8, 10.61], [6.6, 3.82, 9.08], [5.75, 10.64, 9.31], [1.23, 0.34, 4.67], [6.28, 5.93, 10.9], [7.29, 6.74, 2.86], [4.89, 7.35, 4.85], [9.4, 1.11, 5.33], [10.46, 6.94, 6.9], [9.47, 4.35, 9.68], [0.02, 9.32, 7.94], [0.68, 0.63, 10.34], [7.78, 7.85, 9.5], [5.29, 6.03, 7.97], [6.24, 0.33, 1.48], [0.16, 0.2, 1.87], [1.74, 8.01, 6.69], [10.86, 3.95, 1.29], [8.42, 10.01, 8.07], [1.38, 3.05, 10.26], [2.04, 9.26, 1.9], [7.31, 8.34, 6.53], [8.91, 1.59, 8.47]], "Zr": [[6.28, 1.73, 9.4], [3.58, 9.03, 3.5], [4.36, 0.94, 1.15], [6.68, 4.69, 7.23], [10.18, 10.94, 3.85], [5.77, 7.33, 1.58], [2.49, 1.55, 9.21], [6.92, 10.6, 3.4], [0.67, 4.28, 3.57], [1.49, 10.23, 6.42], [10.11, 10.88, 8.91], [0.28, 7.46, 4.94], [8.92, 7.93, 7.83], [8.95, 5.66, 2.73], [1.9, 4.32, 6.79], [4.8, 5.12, 4.63], [3.76, 7.66, 6.53], [1.65, 7.07, 1.87], [3.86, 9.44, 9.42]]}}, "density": {"method": "The volume that VASP's r²SCAN+rVV10 gave after the learned potential's quench.", "known_error": "It was 4% from the measured density (root mean square) in 45 oxide glasses and dense films.", "g_per_cm3": 6.58}, "thermal_conductivity": {"method": "Calculated by the harmonic theory of Allen and Feldman, in r²SCAN+rVV10 without spin, by our plane-wave PAW DFT code. That relaxed the cell's atoms again at its volume, to 0.003 eV/Å, and found its force constants by perturbation theory, at 500 eV and Γ. They were interpolated to 4×4×4 wavevectors, with the long-ranged forces of the Born charges. A mode's diffusivity sums its couplings to the others by the heat flux, and we gave that sum's delta function a Gaussian's standard deviation of 1.1 meV, which is four spacings of the lower half of the modes. The modes have Bose–Einstein statistics, and the structure is frozen at every temperature. Anharmonicity, the long free paths of sound waves, any electrons' heat and a film's interfaces are left out.", "known_error": "It usually reads low, and it failed its check on films. For about 55 bulk oxide glasses at room temperature, it gave a median 0.8 of the measured value, and 0.65 to 1.1 for eight in ten. About a quarter of those were measured as diffusivities, which we multiplied by our own heat capacities. For 19 oxide and nitride films the median was 0.8 too, but that range was 0.5 to 1.6, and it predicted the changes between one laboratory's films no better than assuming none. In–Zn and In–Ga–Zn oxides read 0.45 to 0.75, and no oxide of Hf or Zr could be checked. Other temperatures are nearly unchecked, and the cold values can be much lower still, as Si₃N₄'s was at 100 K.", "at_300_k_w_per_m_k": 0.913, "along_x_y_and_z_at_300_k_w_per_m_k": [0.869, 0.927, 0.944], "by_temperature_w_per_m_k": {"100 K": 0.425, "150 K": 0.608, "200 K": 0.745, "250 K": 0.843, "300 K": 0.913, "400 K": 1.0, "500 K": 1.05, "600 K": 1.08}}, "dielectric_response": {"method": "Perturbation theory in r²SCAN+rVV10 by our DFT code, on a shifted 2×2×2 mesh, with the ions' part from the harmonic modes at Γ. One soft mode can dominate that part in a cell.", "known_error": "These weren't themselves checked against measurements. In 356 oxide cells both constants were a median 2% above those of a method in VASP, whose static constant erred by about 25% against measured oxides. That one was 1.6 to 1.8 times too high for five of nine films with much La or Zr, and only 0.4 to 0.6 of the four highest measured constants, those of Nb₂O₅, SrTa₂O₆, LaLuO₃ and a bismuth borate.", "electronic_dielectric_constant": 4.61, "static_dielectric_constant": 21.6, "mean_born_charges_e": {"Hf": 5.06, "Nb": 5.71, "O": -2.55, "Zr": 5.26}}, "run_times": ["r²SCAN+rVV10 relaxation, perturbation theory with a field and Allen–Feldman sums in our DFT code (104 atoms): 755 s on 16 vCPUs (AMD EPYC)."]}